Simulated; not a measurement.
{"formula": "NaTlCaO3", "space_group": "P2_1/m", "property": "electric field gradients and quadrupole couplings", "method": {"name": "r²SCAN", "program": "dft", "known_error": "In our tests on 74 crystals, 83 quadrupole couplings of various elements lay typically 10% from the measured ones, and within 25% four times in five, though small ones can be far off."}, "notes": ["The gradients are for atoms at rest. Vzz is the tensor's principal value of largest size. A coupling is the size of eQVzz/h, for the isotope's tabulated quadrupole moment Q (Stone, IAEA, INDC(NDS)-0833, 2021). A site's number counts its element's sites in the structure's order.", "Spin–orbit coupling is left out, which can move the gradients at and beside Tl. In our tests it moved some heavy elements' by next to nothing, and Bi's in Bi₂Se₃ by over half.", "We haven't compared a gradient at Tl with measurement, so the known error doesn't cover it.", "The remaining notes are on the crystal's structure and ground state.", "The gap in r²SCAN is typically 20 to 30% too narrow, by our tests."], "caution": "Some of these results are doubtful; see the notes after them.", "values": {"sites": {"Na": {"Vzz_1e21_V_per_m2": -0.2, "asymmetry": 0.29, "Vzz_axis": "at 17° to its shortest bond (to O)", "isotope": "23Na", "quadrupole_coupling_size_MHz": 0.503, "highest_NQR_line_MHz": 0.255}, "Tl": {"Vzz_1e21_V_per_m2": 13.1, "asymmetry": 0.85}, "Ca": {"Vzz_1e21_V_per_m2": 1.56, "asymmetry": 0.16, "isotope": "43Ca", "quadrupole_coupling_size_MHz": 1.54, "highest_NQR_line_MHz": 0.33}, "O1": {"Vzz_1e21_V_per_m2": 1.46, "asymmetry": 0.93, "isotope": "17O", "quadrupole_coupling_size_MHz": 0.902, "highest_NQR_line_MHz": 0.242}, "O2": {"Vzz_1e21_V_per_m2": -7.9, "asymmetry": 0.47, "isotope": "17O", "quadrupole_coupling_size_MHz": 4.89, "highest_NQR_line_MHz": 1.41}, "O3": {"Vzz_1e21_V_per_m2": 9.58, "asymmetry": 0.08, "isotope": "17O", "quadrupole_coupling_size_MHz": 5.93, "highest_NQR_line_MHz": 1.78}}}, "structure": {"cell": {"a": 5.795, "b": 3.421, "c": 8.281, "beta": 90.42}, "sites": [["Na", "2e", 0.2466, 0.25, 0.0029], ["Tl", "2e", 0.5833, 0.25, 0.6807], ["Ca", "2e", 0.9186, 0.25, 0.3256], ["O", "2e", 0.261, 0.25, 0.5024], ["O", "2e", 0.579, 0.25, 0.1826], ["O", "2e", 0.9132, 0.25, 0.8133]], "relaxed_in": "r²SCAN", "starting_structure": "a calculated one from the Alexandria database"}, "ground_state": {"method": "r²SCAN", "program": "dft", "energy_above_hull_meV_per_atom": 25, "magnetic_order": "none"}, "notes_on_the_results": {"notes": ["Where the asymmetry is near 1, Vzz's sign and axis say little."]}, "run_times": {"this_property": ["r²SCAN single point with electric field gradients (12 atoms, 240 k-points): 20 s on 4 vCPUs (Intel Xeon)."]}}